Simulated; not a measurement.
{"formula": "TmMoO4Br", "space_group": "P-1", "property": "refractive index and optical absorption", "method": {"name": "r²SCAN by independent particles, moved to HSE06's gap, without excitons, local fields, phonons or spin–orbit coupling", "program": "our DFT code"}, "notes": ["The 4f electrons of Tm are held in the core, so every transition from or to them is missing, and the real crystal can absorb light below these onsets.", "The onsets share the error of HSE06's gap. In our tests on 25 oxides of early transition metals to which it gave 2 to 4 eV, HSE06 missed the measured gap, mostly an edge of absorption, by 0.4 eV on average, and was usually too wide.", "Coordinates of k are in the reciprocal axes of the conventional cell.", "The remaining notes are on the crystal's structure and ground state.", "Tm is calculated as trivalent, with its 4f electrons held in the core, so their moment and levels are left out. Its PAW file is pslibrary's, regenerated with an added f projector that was set by agreement with VASP.", "Tm's empty 4f level may really lie below the conduction band, and narrow the gap.", "The gap in r²SCAN is usually too narrow, unless a real 4f level lies inside it."], "caution": "The crystal's structure or ground state is in some doubt; see the notes after the results.", "values": {"refractive_index_at_long_wavelengths": 2.03, "electronic_permittivity": 4.12, "refractive_index_at_589_nm": 2.09, "refractive_index_at_589_nm_by_polarisation": {"at 15° from b": 2.02, "at 20° from a": 2.1, "perpendicular to the ab plane": 2.14}, "birefringence_at_long_wavelengths": 0.114, "birefringence_at_589_nm": 0.126, "abbe_number": 23, "onset_of_direct_absorption_at_1_per_μm_eV": 3.83, "onset_above_band_gap_eV": 0.86, "onset_of_direct_absorption_at_10_per_μm_eV": 4.32, "direct_absorption_at_589_nm_per_μm": 0, "efficiency_of_an_ideal_solar_cell_0.5_μm_thick_by_direct_absorption_percent": 0.5}, "structure": {"cell": {"a": 6.892, "b": 7.146, "c": 10.703, "alpha": 102.4, "beta": 108.04, "gamma": 95.41}, "sites": [["Tm", "2i", 0.122, 0.334, 0.2344], ["Tm", "2i", 0.1686, 0.0974, 0.7314], ["Mo", "2i", 0.2245, 0.8169, 0.1336], ["Mo", "2i", 0.2715, 0.5838, 0.6265], ["O", "2i", 0.0888, 0.0092, 0.1852], ["O", "2i", 0.1511, 0.6263, 0.199], ["O", "2i", 0.1564, 0.7771, 0.7037], ["O", "2i", 0.1524, 0.7366, 0.9571], ["O", "2i", 0.1666, 0.5018, 0.4478], ["O", "2i", 0.2295, 0.3903, 0.6971], ["O", "2i", 0.4621, 0.3459, 0.3317], ["O", "2i", 0.507, 0.1068, 0.7962], ["Br", "2i", 0.2356, 0.9905, 0.478], ["Br", "2i", 0.314, 0.2789, 0.0163]], "relaxed_in": "r²SCAN", "starting_structure": "a calculated one from the Materials Project"}, "ground_state": {"method": "r²SCAN", "program": "our DFT code", "energy_above_hull_meV_per_atom": 0, "magnetic_order_without_4f_moments": "none"}, "notes_on_the_results": {"notes": ["Every transition is moved up by 0.75 eV, which makes the least direct gap 3.25 eV, as in HSE06. The band gap in HSE06 is 2.97 eV, and without phonons nothing is absorbed between the two.", "The transition across r²SCAN's least direct gap, at the zone-boundary point k = (0, 0.5, −0.5), is weak: its Kane energy 2|p|²/m is 0.02 eV, as a mean over polarisations. The first transition at that point whose mean Kane energy is 1 eV or more lies 2.48 eV higher.", "Direct absorption that is under 1 per μm, but can still matter in a thick piece, begins at the least direct gap of 3.25 eV.", "The polarisations' onsets lie close together: their spread, from where one reaches 1 per μm to where all do, is 0.07 eV.", "Up to 10 eV, the mean ε₂, smoothed, has peaks of 1.6 at 4.7 eV, 5.3 at 6.1 eV and 5.7 at 9.0 eV.", "Sunlight (AM1.5G) offers 2.0 mA/cm² above the band gap of 2.97 eV, of which a film 500 nm thick on a mirror, with no reflection at its front, absorbs 0.2 by direct transitions. With only the radiative loss of a perfect absorber with that gap, a film's efficiency would be 0.5%.", "The remaining notes are on the crystal's structure and ground state.", "Learned potentials relaxed some other structures of this formula and put them higher, and DFT didn't calculate them, so one may still be lower."], "on_the_method": {"known_error": "We have no test with 4f electrons held in the core, and in our tests on 54 other crystals with direct gaps over 1.2 eV, it missed the refractive index measured below the gap by 3% on average."}}, "run_times": {"this_property": ["Our DFT code, HSE06 single point with band energies (28 atoms, 24 k-points, bands at 4 k-points): 4.2 min on 32 vCPUs (AMD EPYC).", "Our DFT code, r²SCAN single point with independent-particle optics, 2 runs (28 atoms, 48 k-points): 27 s (1 k-point for the optics, 83 empty bands) and 10 min (137 empty bands) on 16 vCPUs (AMD EPYC).", "Together these used 5.1 vCPU-hours."]}}